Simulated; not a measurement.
{"formula": "C4H12N2O8SeU", "space_group": "C2/m", "property": "refractive index and optical absorption", "method": {"name": "r²SCAN+rVV10 by independent particles, moved to HSE06's gap, without excitons, local fields, phonons or spin–orbit coupling", "program": "dft", "known_error": "In our tests on 54 crystals with direct gaps over 1.2 eV, it missed the refractive index measured below the gap by 3% on average, while Abbe numbers were about a quarter too high, and absorption near the edge was often only half the measured."}, "notes": ["The nitrate ion also absorbs light near 4.1 eV, by an excitation within the ion, which a band gap leaves out (in water at 303 nm: Holliman et al., 2017, Sci. Rep. 7, 11105).", "The onsets share the error of HSE06's gap.", "The remaining notes are on the crystal's structure and ground state.", "The gap in r²SCAN+rVV10 is typically 20 to 30% too narrow, by our tests.", "With spin–orbit coupling a gap in r²SCAN+rVV10 is usually too narrow, so it needn't be nearer the real one than the gap without."], "caution": "Some of these results are doubtful; see the notes after them.", "structure": {"cell": {"a": 21.417, "b": 7.088, "c": 7.839, "beta": 95.9}, "sites": [["N", "4i", 0.0158, 0, 0.1994], ["N", "4i", 0.3839, 0, 0.1835], ["H", "4i", 0.3987, 0, 0.9206], ["H", "4i", 0.392, 0, 0.4549], ["H", "8j", 0.0481, 0.3735, 0.6402], ["H", "8j", 0.0449, 0.3731, 0.9406], ["H", "8j", 0.1264, 0.204, 0.82], ["H", "8j", 0.1837, 0.3293, 0.9568], ["H", "8j", 0.1871, 0.3326, 0.7294], ["U", "4i", 0.1514, 0, 0.3248], ["C", "4i", 0.4265, 0, 0.0448], ["C", "4i", 0.4229, 0, 0.3531], ["C", "8j", 0.1565, 0.3277, 0.8316], ["O", "4i", 0.04, 0, 0.8508], ["O", "4i", 0.1263, 0, 0.5353], ["O", "4i", 0.1771, 0, 0.1149], ["O", "4i", 0.2533, 0, 0.4483], ["O", "8j", 0.0466, 0.1522, 0.2268], ["O", "8j", 0.167, 0.3194, 0.3348], ["Se", "4i", 0.2815, 0, 0.6597]], "relaxed_in": "r²SCAN+rVV10", "starting_structure": "a measured one from the Crystallography Open Database"}, "values": {"refractive_index_at_long_wavelengths": 1.66, "electronic_permittivity": 2.75, "refractive_index_at_589_nm": 1.68, "refractive_index_at_589_nm_by_polarisation": {"at 28° from c": 1.64, "along b": 1.7, "at 34° from a": 1.71}, "birefringence_at_long_wavelengths": 0.055, "birefringence_at_589_nm": 0.067, "abbe_number": 37, "onset_of_direct_absorption_at_1_per_μm_eV": 4.47, "onset_above_band_gap_eV": 0.07, "onset_of_direct_absorption_at_10_per_μm_eV": 4.84, "direct_absorption_at_589_nm_per_μm": 0, "efficiency_of_an_ideal_solar_cell_0.5_μm_thick_by_direct_absorption_percent": 0.0}, "ground_state": {"method": "r²SCAN+rVV10", "program": "dft", "energy_above_hull_meV_per_atom": 354, "magnetic_order": "none"}, "notes_on_the_results": {"notes": ["Every transition is moved up by 1.72 eV, which makes the least direct gap 4.41 eV, as in HSE06. That is also its band gap, to within 0.02 eV.", "The transition across r²SCAN+rVV10's least direct gap, at Γ, is forbidden or nearly so: its Kane energy 2|p|²/m is under 0.01 eV. The first transition at that point whose mean Kane energy is 1 eV or more lies 2.75 eV higher.", "Some polarisation reaches 1 per μm at 4.43 eV, and at 5.83 eV all of them do, a spread of 1.41 eV. The first polarisation lies along b and the last at 23° from c, 90° apart.", "Up to 11 eV, the mean ε₂, smoothed by 0.1 eV, has peaks of 1.1 at 5.1 eV, 3.2 at 7.5 eV and 2.5 at 9.3 eV.", "Local fields would lower the index and the absorption most for light polarised perpendicular to its chains. With an empty 5f shell, the real absorption can begin far under HSE06's gap. UO₃'s begins about 1 eV under it (Wei et al., Chem. Sci. 16, 6744, 2025), and uranyl salts absorb from 2.5 eV (Skrodzki et al., Sci. Rep. 8, 11629, 2018), though our HSE06 gives UO₂F₂ a gap of 5.0 eV. If p, d or f levels of uranium form a band edge, spin–orbit coupling mixes them, which can brighten a weak or forbidden transition, though not one that parity forbids, and can shrink the spread between polarisations. r²SCAN+rVV10 misplaces the f levels of uranium, so the transitions from or to them are unreliable.", "Spin–orbit coupling, which is left out, narrows the least direct gap by 0.28 eV, and may move the onsets by as much.", "A uranyl group also absorbs light from about 2.5 eV (Skrodzki et al., 2018, Sci. Rep. 8, 11629), by an excitation within the group, which a band gap leaves out.", "The remaining notes are on the crystal's structure and ground state.", "Its volume ends 6% smaller and its cell's c ends 6% shorter than in the measured structure from which it began. The calculation leaves out thermal and zero-point expansion."]}, "run_times": {"this_property": ["HSE06 single point with band energies (56 atoms, 15 k-points, bands at 5 k-points): 4.7 min on 16 vCPUs (AMD EPYC).", "r²SCAN+rVV10 single point with independent-particle optics (56 atoms, 32 k-points, 16-point k-mesh for the optics, 280 bands, k·p interpolation between the k-points): 57 s on 16 vCPUs (AMD EPYC).", "r²SCAN+rVV10 single point with independent-particle optics (56 atoms, 32 k-points, 1 k-point for the optics, 104 empty bands): 42 s on 16 vCPUs (AMD EPYC).", "Together these used 1.7 vCPU-hours."]}}